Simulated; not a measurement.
{"formula": "RbBa2AcF8", "space_group": "I-4m2", "property": "Bader charges", "method": {"name": "r²SCAN, with Bader's analysis of the density", "program": "our DFT code", "known_error": "In our tests on over 100 crystals, our DFT code's and VASP's mean charges of an element differed by 0.01 e in the median, and by about 0.3 e at most, in perchlorates, where our DFT code's match a calculation with all the electrons."}, "notes": ["A Bader charge is not an oxidation state: in a salt it's usually smaller, and in an alloy it also counts how the atoms share the space.", "Our own script averages the atoms' charges, and gives any maximum of the density on a bond between two like atoms of a non-metal or metalloid to those atoms.", "The values leave out spin–orbit coupling.", "The remaining notes are on the crystal's structure and ground state.", "The gap of a halide in r²SCAN is typically 25 to 35% too narrow, by our tests."], "structure": {"cell": {"a": 6.155, "c": 12.437}, "sites": [["Rb", "2a", 0, 0, 0], ["Ba", "2b", 0, 0, 0.5], ["Ba", "2c", 0, 0.5, 0.25], ["Ac", "2d", 0, 0.5, 0.75], ["F", "16j", 0.2299, 0.2511, 0.6347]], "relaxed_in": "r²SCAN", "starting_structure": "a calculated one from the Alexandria database"}, "values": {"mean_charges_e": {"Rb": 0.9, "Ba": 1.72, "Ac": 2.48, "F": -0.85}, "mean_basin_volumes_Å3": {"Rb": 24.2, "Ba": 24.4, "Ac": 21.7, "F": 16.5}}, "ground_state": {"method": "r²SCAN", "program": "our DFT code", "energy_above_hull_meV_per_atom": 11, "magnetic_order": "none"}, "notes_on_the_results": {"notes": ["The basins leave out 4% of the cell, where the density is under 0.001 electrons per bohr³."]}, "run_times": {"this_property": ["Our DFT code, r²SCAN single point with Bader charges (12 atoms, 144 k-points): 36 s on 4 vCPUs (Intel Xeon)."]}}